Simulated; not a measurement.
{"formula": "Cu6CoO8", "space_group": "Fm-3m", "property": "relaxed structure and formation energy", "method": {"name": "r²SCAN+U (U = 3 eV on Cu and 2.3 eV on Co)", "program": "dft", "known_error": "On oxides, oxysalts and halides of mono- and divalent Cu in our tests, each left out of the fit of its elements' energies, it missed measured formation enthalpies by 0.02 eV per atom on average. Its competing phases and elements may have used any of our builds. Put on one zero, their energies agreed within 0.13 meV per atom in nine of ten, but about one magnetic run in fifty ended in another state."}, "notes": ["A learned potential took the relaxation's first steps, and DFT finished it. No distortion of lower symmetry was looked for, except any that an order of spins or orbitals brings, so the crystal may be unstable against one.", "The hull is built from a list of measured and predicted phases of these elements, in the same method. Most of those were relaxed by a learned potential and then loosely by DFT, which in a few left the potential's cell as it was.", "The energies of the metals with a U, and of O₂, F₂ and Cl₂, each have a shift that is fitted to measured formation enthalpies.", "The states at the Fermi level are averaged over about 0.1 eV.", "The formation energy is relative to Cu's fitted energy, Co's fitted energy and O₂'s fitted energy.", "Our list of phases has no other structure of this formula, so none was compared.", "r²SCAN+U can choose the wrong magnetic order, or give one to a crystal that really has none."], "caution": "Some of these results are doubtful; see the notes after them.", "values": {"formation_energy_eV_per_atom": -0.764, "energy_above_hull_meV_per_atom": 90, "band_gap_eV": 0.0, "states_at_fermi_level_per_eV_per_atom": 0.23, "unenhanced_sommerfeld_coefficient_mJ_per_K2_per_mol_of_atoms": 0.54, "density_g_per_cm3": 5.13, "volume_Å3_per_atom": 12.27, "magnetic_order": "ferrimagnetic", "kind_of_order_is_decided_in_this_method": false, "net_moment_μB_per_formula_unit": 1.0, "dimensions_of_bonding": 3, "is_polar": false, "nearest_neighbours_Å": {"Cu–O": 1.89, "Co–O": 2.19}, "neighbours": {"Cu": "4 O at 1.89 Å [CuO₄ square, angles 84 to 96°]", "Co": "8 O at 2.19 Å [CoO₈ cube]", "O": "3 Cu at 1.89 Å and 1 Co at 2.19 Å"}, "shortest_distances_of_other_pairs_Å": {"Cu–Cu": 3.19, "Cu–Co": 3.19}, "lowest_mixture_of_other_formulas": [{"formula": "CuO", "space_group": "C2/c", "share_of_atoms": 0.8, "formation_energy_eV_per_atom": -0.813, "structure_is_from": "the Materials Project"}, {"formula": "Co3O4", "space_group": "Fd-3m", "share_of_atoms": 0.156, "formation_energy_eV_per_atom": -1.309, "structure_is_from": "the Materials Project"}, {"formula": "O2", "share_of_atoms": 0.044}], "energy_above_that_mixture_meV_per_atom": 90}, "structure": {"cell": {"a": 9.028}, "sites": [["Cu", "24d", 0, 0.25, 0.25], ["Co", "4a", 0, 0, 0], ["O", "32f", 0.1403, 0.1403, 0.1403]], "relaxed_in": "r²SCAN+U (U = 3 eV on Cu and 2.3 eV on Co)", "before_relaxation": {"source": "a calculated one, made by putting other elements into a structure from the Materials Project or the Crystallography Open Database and relaxing it with the learned potential PET-OMat", "space_group": "Fm-3m", "cell": {"a": 9.103}, "sites": [["Cu", "24d", 0, 0.25, 0.25], ["Co", "4a", 0, 0, 0], ["O", "32f", 0.1409, 0.1409, 0.1409]]}}, "notes_on_the_results": {"notes": ["Through its 4 O, Cu shares edges with 2 Co, and corners with 8 Cu (Cu–O–Cu 115°). Through its 8 O, Co shares edges with 12 Cu.", "The magnetic order is undecided, since the lowest states are too close to rank with confidence.", "The Co ions lie on a symmetry axis and, by a rough count from the net moment, may have their d level partly filled. Uniform strains that split it led to no clearly lower state, but no run started from a Jahn–Teller distortion that alternates from ion to ion. So r²SCAN+U could have missed a gap that needs such a distortion, or an order of the orbitals or charges.", "Occupations of the d shells' natural orbitals, out of 1 for each spin, with U = 2.3 eV on Co and 3 eV on Cu: Cu, majority 1.00, 0.99 × 2, 0.97, 0.91 and minority 0.99 × 3, 0.97, 0.48; Co, majority 1.00 × 2, 0.98 × 3 and minority 1.00 × 2, 0.10 × 3.", "The electrons with a U may settle in several states, and this is the lowest that a search found in this cell.", "The crystal comes out as a metal with its U, which suits insulators: a U favours moments, and an order of charges or orbitals that would open a gap can be missed."]}, "run_times": {"relaxation_and_ground_state": ["r²SCAN+U single point, 22 runs (15 atoms, spin-polarised): from 5 s (3×3×3 k-mesh, light settings) to 32 s (6×6×6 k-mesh, light settings) on 4 vCPUs (Intel Xeon), summing to 6.5 min.", "r²SCAN+U single point, 14 runs (spin-polarised): from 12 s to 42 s (both of those: 15 atoms, 5×5×5 k-mesh, light settings) on 16 vCPUs (Intel Xeon), summing to 6.2 min.", "r²SCAN+U search for the lowest filling of the orbitals, 2 runs (15 atoms, 16 k-points, spin-polarised, light settings): 8 s to 4.0 min each on 4 vCPUs (Intel Xeon).", "r²SCAN+U relaxation, 4 runs (15 atoms, 6×6×6 k-mesh, spin-polarised): from 16 s (5 steps) to 52 s (6 steps) on 16 vCPUs (Intel Xeon), summing to 2.0 min.", "r²SCAN+U single point (15 atoms, 6×6×6 k-mesh, light settings): 24 s on 4 vCPUs (Intel Xeon).", "r²SCAN+U single point with band energies, 3 runs (15 atoms, 8×8×8 k-mesh, spin-polarised): from 14 s (bands at 13 k-points) to 42 s (bands at 68 k-points) on 16 vCPUs (Intel Xeon), summing to 82 s.", "Together these used 3.3 vCPU-hours."]}}